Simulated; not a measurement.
{"formula": "Na2Mn2PaSe6", "space_group": "C2/m", "property": "magnetic ground state among collinear orders", "method": {"name": "r²SCAN+rVV10", "program": "dft", "known_error": "On metals of V to Ni other than oxides and halides in our tests, it told rightly whether a magnet has a net moment or is an antiferromagnet in 82 of 96, made strong magnets' net moments 14% too large on average, and gave moments to 13 of 22 that have no magnetic order. Its competing phases and elements may have used any of our builds. Put on one zero, their energies agreed within 0.13 meV per atom in nine of ten, but about one magnetic run in fifty ended in another state."}, "notes": ["The moments are spins alone, and a site's is that within a sphere whose radius is about 0.4 of its atom's shortest bond.", "A label such as Se1 counts that element's sites, in the structure's order.", "The values with spin–orbit coupling rest on a further run, with no atom moved and the spins started along c. All the others leave it out.", "The polarisation is averaged over about 0.1 eV.", "Few compounds of Pa have been made, so a missing competing phase is likelier than usual.", "r²SCAN+rVV10 can give a metal moments that are too large, or that the real one lacks, and can choose the wrong order."], "caution": "Some of these results are doubtful; see the notes after them.", "values": {"magnetic_order": "ferromagnetic", "kind_of_order_is_decided_in_this_method": false, "net_moment_μB_per_formula_unit": 9.0, "magnetisation_T": 0.39, "site_moments_μB": {"Mn": 4.15, "Pa": 0.24, "Se1": -0.03}, "spin_polarisation_at_fermi_level_percent": 100, "whole_band_gap_of_the_insulating_spin_eV": 1.97, "with_spin_orbit": {"sizes_of_spin_moments_μB": {"Mn": 4.15, "Pa": 0.21}, "net_spin_moment_μB_per_formula_unit": 8.99}, "without_it_on_the_same_k_points": {"sizes_of_spin_moments_μB": {"Mn": 4.15, "Pa": 0.23}, "net_spin_moment_μB_per_formula_unit": 9.0}, "list_of_orders": [{"order": "parallel spins", "energy_meV_per_magnetic_atom": 0}, {"order": "spins opposed in none of the Mn–Mn pairs at 3.86 Å and half at 7.31 Å", "energy_meV_per_magnetic_atom": 0.8}, {"order": "spins opposed in none of the Mn–Mn pairs at 3.86 Å and all at 7.31 Å", "energy_meV_per_magnetic_atom": 1.3}, {"order": "spins opposed in 2/3 of the Mn–Mn pairs at 3.86 Å and all at 7.31 Å", "energy_meV_per_magnetic_atom": 11.0}, {"order": "spins opposed in all of the Mn–Mn pairs at 3.86 Å and all at 7.31 Å", "energy_meV_per_magnetic_atom": 87}]}, "structure": {"cell": {"a": 6.779, "b": 11.385, "c": 7.394, "beta": 108.7}, "sites": [["Na", "4g", 0, 0.1619, 0], ["Mn", "4h", 0, 0.3307, 0.5], ["Pa", "2c", 0, 0, 0.5], ["Se", "4i", 0.28, 0, 0.2889], ["Se", "8j", 0.2371, 0.1742, 0.7238]], "relaxed_in": "r²SCAN+rVV10", "starting_structure": "a calculated one from the Alexandria database"}, "ground_state": {"method": "r²SCAN+rVV10", "program": "dft", "energy_above_hull_meV_per_atom": 20}, "notes_on_the_results": {"notes": ["By their coarse meshes of k-points, the list's energies can be several meV off.", "The magnetic order is undecided, since the lowest states are too close to rank with confidence. One of them has opposed spins and no net moment, and the values are for another.", "This is the lowest state found from 13 collinear starts. The list's distances and energies, per Mn, are from rougher runs with fewer k-points, on the structure relaxed from parallel spins. With the full k-points, and relaxed only where that promised a gain, the best other state of short period (spins opposed in none of the pairs at 3.86 Å and all at 7.31 Å) lies 1.3 meV per Mn higher. An order that turns over less often, as with two layers up and two down, or unevenly, as with one spin in four, lies closer to parallel spins, at +0.6 meV per Mn with the full k-points, but isn't counted as the best other state. The list leaves out further states, from +12.5 up.", "It is a half-metal, with its gap in the minority spin.", "The ground state's bands, in r²SCAN+rVV10, touch or overlap only slightly, and that functional can close a real gap."]}}